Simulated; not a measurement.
{"formula": "Ba3Au2Zn2", "space_group": "Immm", "property": "orbital make-up of the electronic states", "method": {"name": "r²SCAN, with Löwdin's projections of the states", "program": "our DFT code", "known_error": "In our tests on 61 crystals, our DFT code and VASP agreed within 0.05 eV on a centre and 1 point on a share nine times in ten, but another choice of orbitals often changes a share by 10 to 60% of itself, and typically moves a centre by 0.1 eV, or by 0.3 for an early metal's d and 0.7 for a metal's p."}, "notes": ["Our DFT code projects the states on free atoms' orbitals, made orthogonal by Löwdin's method, and our own script averages over energy, so counts and shares are approximate.", "A shell's centre is the mean energy of the middle 80% of its filled states, over all its element's atoms, and its marks are the means around their 10% and 90% points. Its count includes its share of the bonds, so a formally empty shell has one too.", "In our tests against measurement (in arXiv:1505.05245 and arXiv:2007.11150), r²SCAN put the d states of Zn and Cd 1.6 to 3.2 eV too high.", "Energies are from the Fermi level, and states are counted down to −12 eV, or −17 for Ba 5p and Zn 3d. A shell may have gaps between its marks, so its centre is a mean and needn't be a level. Weight in a distant band can pull a mark far out, and the centre too.", "Densities of states are of both spins, and are converged to about 5%, except beside narrow peaks and in dips. Those at the Fermi level are averaged over about 0.1 eV, so beside a steep edge they take in its tail.", "The empty d shell of Ba is projected on for the shares, and not for the counts.", "The d shell of Ba is wide enough to take in part of the neighbours' states, so its weight at the Fermi level can be too high.", "These states are calculated without spin–orbit coupling, which would split Au 5d and Ba 5p."], "caution": "Some of these results are doubtful; see the notes after them.", "structure": {"cell": {"a": 4.653, "b": 4.594, "c": 20.683}, "sites": [["Ba", "2a", 0, 0, 0], ["Ba", "4j", 0.5, 0, 0.3172], ["Au", "4j", 0.5, 0, 0.1336], ["Zn", "4i", 0, 0, 0.4364]], "relaxed_in": "r²SCAN", "starting_structure": "a calculated one from the Alexandria database"}, "values": {"filled_shells": {"Ba 5p": {"electrons_per_atom": 6.0, "centre_eV": -14.24, "lower_mark_eV": -14.5, "upper_mark_eV": -14.0}, "Au 5d": {"electrons_per_atom": 9.8, "centre_eV": -4.62, "lower_mark_eV": -5.1, "upper_mark_eV": -4.3}, "Zn 3d": {"electrons_per_atom": 10.0, "centre_eV": -7.52, "lower_mark_eV": -7.7, "upper_mark_eV": -7.3}}, "states_at_the_fermi_level_per_eV_per_atom": 0.67, "mean_states_per_eV_per_atom_in_ranges_from_the_fermi_level": {"−1.5 to 0 eV": 0.45, "−0.3 to 0 eV": 0.64, "0 to 0.3 eV": 0.7, "0 to 1.5 eV": 1.04}, "shares_at_the_fermi_level_percent": {"Ba 5d": 58, "Au 5d": 2, "the rest": 40}, "states_at_the_fermi_level_per_eV_per_atom_of_its_element": {"Ba 5d": 0.91, "Au 5d": 0.037, "Zn 3d": 0.005}}, "ground_state": {"method": "r²SCAN", "program": "our DFT code", "energy_above_hull_meV_per_atom": 16, "magnetic_order": "none"}, "notes_on_the_results": {"notes": ["Within 1.5 eV of the Fermi level the density of states, per eV and atom and averaged over about 0.1 eV, is highest (1.43) at +1.15 eV. It stays above half of that from +0.28 to +1.43 eV. Within 1.5 eV of the Fermi level it is lowest (0.24) at the lower end of that range.", "The rest of the states lies in shells that aren't named, such as most elements' outer s, or in no orbital, as between the atoms. At the Fermi level it is so large that the named shells are a poor description. Most metals' empty p shells aren't projected on, so their neighbours' counts and shares take in part of that weight."]}, "run_times": {"this_property": ["Our DFT code, r²SCAN single point with density of states, 2 runs (7 atoms, 8×8×8 k-mesh, 15×15×15 k-mesh for the density of states): 38 to 46 s each on 16 vCPUs (AMD EPYC).", "Of these, the runs added for the analysis of the shells (methods run: r²SCAN) used 12 vCPU-minutes.", "Of these, the runs added for the analysis of the Fermi level (methods run: r²SCAN) used 10 vCPU-minutes.", "A calculation may also rest on runs that weren't added for it."]}}